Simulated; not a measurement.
{"formula": "Sr2NiCuGa2", "space_group": "Ibam", "property": "Bader charges", "method": {"name": "r²SCAN, with Bader's analysis of the density", "program": "our DFT code", "known_error": "In our tests on over 100 crystals, our DFT code's and VASP's mean charges of an element differed by 0.01 e in the median, and by about 0.3 e at most, in perchlorates, where our DFT code's match a calculation with all the electrons."}, "notes": ["A Bader charge is not an oxidation state: in a salt it's usually smaller, and in an alloy it also counts how the atoms share the space.", "Our own script averages the atoms' charges, and gives any maximum of the density on a bond between two like atoms of a non-metal or metalloid to those atoms.", "Electrons between the atoms, as in an electride, count as an atom's unless the density has a maximum there."], "values": {"mean_charges_e": {"Sr": 1.26, "Ni": -0.58, "Cu": -0.46, "Ga": -0.74}, "mean_basin_volumes_Å3": {"Sr": 22.9, "Ni": 17.3, "Cu": 17.5, "Ga": 29.5}}, "structure": {"cell": {"a": 6.203, "b": 14.538, "c": 6.192}, "sites": [["Sr", "8j", 0.2471, 0.3433, 0], ["Ni", "4a", 0, 0, 0.25], ["Cu", "4b", 0.5, 0, 0.25], ["Ga", "8j", 0.2389, 0.0779, 0]], "relaxed_in": "r²SCAN", "starting_structure": "a calculated one from the Alexandria database"}, "ground_state": {"method": "r²SCAN", "program": "our DFT code", "energy_above_hull_meV_per_atom": 53, "magnetic_order": "none"}, "run_times": {"this_property": ["Our DFT code, r²SCAN single point with Bader charges (12 atoms, 320 k-points): 92 s on 16 vCPUs (AMD EPYC)."]}}